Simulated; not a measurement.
{"formula": "CuFeS2", "space_group": "I-42d", "property": "the band gap as a Kohn–Sham gap plus an explicit derivative discontinuity", "method": {"name": "the GLLB-SC potential, starting from the crystal as relaxed in r²SCAN", "program": "GPAW 26.7.0", "run_in": "GLLB-SC", "in_general": "Kuisma and colleagues' potential (2010) models exact exchange, and jumps when an electron is added. It runs self-consistently on the ground state's structure, in any antiferromagnetic order, without spin–orbit coupling. Against measured gaps (Tran and Blaha's list, 2017), at measured cells, ours err by 0.35 eV without bias for 29 common s–p semiconductors. They average 0.8 eV too high for 19 wide-gap insulators, and 0.9 too low for four copper(I) compounds. GPAW gives the levels and the discontinuity, and our own scripts find the band edges. Any check in JDFTx uses pseudopotentials from an atomic solver of our own, since it can't read GPAW's files.", "caveats": ["GLLB-SC is erratic for antiferromagnets. In our tests Fe₂O₃'s gap lay 2.8 eV over the measured one, and those of MnO, Cr₂O₃, CoO and NiO 0.3 to 1.3 under."]}, "notes": ["GLLB-SC is erratic for antiferromagnets. In our tests Fe₂O₃'s gap lay 2.8 eV over the measured one, and those of MnO, Cr₂O₃, CoO and NiO 0.3 to 1.3 under. Where a second program found a gap too, that differed from GPAW's by up to 0.9 eV."], "caution": "Some of these results are doubtful; see the notes after them.", "values": {"band_gap_in_GLLB-SC_in_eV": 1.79, "excess_of_the_least_direct_gap_over_the_band_gap_in_GLLB-SC_in_eV": 0.29}, "structure": {"cell": {"a": 5.262, "c": 10.398}, "sites": [["Cu", "4a", 0, 0, 0], ["Fe", "4b", 0, 0, 0.5], ["S", "8d", 0.2548, 0.25, 0.125]], "relaxed_in": "r²SCAN", "starting_structure": "a measured one from the Crystallography Open Database"}, "notes_on_the_results": {"notes": ["Band gap in GLLB-SC, by GPAW, on the structure and in the magnetic order that r²SCAN gave: 1.79 eV, indirect, from the zone-boundary point k = (0.5, 0.5, 0) to the zone-boundary point k = (0, 0, 1). The least direct gap is 2.08 eV, at the zone-boundary point k = (0.5, 0.5, 0). It began from free atoms with the ground state's moments, so a shell that has a choice of orbitals may have filled others than the ground state's. Here k is in the reciprocal axes of the conventional cell.", "The Kohn–Sham levels lie 1.43 eV apart, and the derivative discontinuity raises the empty ones by 0.36 eV.", "Band gap in r²SCAN itself, by our DFT code in the ground state: 0.48 eV, indirect, from the zone-boundary point k = (0.5, 0.5, 0) to the zone-boundary point k = (0, 0, 1).", "Moments within atomic spheres in GLLB-SC: Fe 4.09 μB (r²SCAN has 3.36)."], "on_the_method": {"caveats": ["The least direct gap is 2.08 eV, at the zone-boundary point k = (0.5, 0.5, 0). It began from free atoms with the ground state's moments, so a shell that has a choice of orbitals may have filled others than the ground state's."]}}, "run_times": {"this_calculation": ["GPAW, GLLB-SC ground state and band-edge search (8 atoms, 147 k-points, spin-polarised): 4.4 min on 16 vCPUs (AMD EPYC)."]}}